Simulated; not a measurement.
{"series": "Guests making the same hops into vacancies of amorphous Ti₄₂Si₈N₅₀, in which only the guest changes", "guest": "V", "host": "amorphous Ti₄₂Si₈N₅₀", "what": "One V atom on a site of Ti, hopping into a vacancy of that site's element beside it. A real glass needn't diffuse by vacancies, which can close up, above all when it's warm.", "method": "Plane-wave PAW DFT in our DFT code, in neutral cells at the host's own lattice, with a Gaussian smearing of 0.1 eV and no vibrational terms. r²SCAN relaxed the atoms to about 0.025 eV/Å, and ran climbing-image elastic bands to 0.06, at the one k-point (¼, ¼, ¼) and without the program's default test that a top has only one unstable direction. Its energies are single points with a search for lower electronic states, on a shifted 2×2×2 mesh, with a smooth cutoff centred on 510 eV, and are extrapolated to no smearing. PBEsol and RPBE have the same structures, scaled to the host's volume in that functional, with no relaxation or search of their own, so a very low barrier can come out negative. They start from r²SCAN's state, or for a foreign guest from V to Ni afresh, with a moment on it.", "search": "The learned potential PET-MAD-S 1.6 tried 24 random vacancies, each with up to three of its nearest like atoms. 20 stayed open at both ends of a hop with a barrier, and each took its easiest such hop. r²SCAN ran 12 of them for the host's own atom, and these are among those that it confirmed. So they aren't a fair sample of all its sites, and probably favour that atom over a guest. A guest starts from that atom's band. The potential also relaxed three bowed paths for it, and r²SCAN ran the lowest that went another way, if that was about as low. Other neighbours' hops, and the vacancy's way back round the guest, weren't tried.", "definitions": "The substitution energy is that of exchanging a host atom for the guest, with both elements as reservoirs. It and the binding count from any lower state to which the host relaxed once its atom was put back (host_settled_by_eV). A vacancy's formation energy is against its own element too. The binding is positive where the guest makes the vacancy cheaper to form. The barrier is the path's top over its start. The activation over the host's own atom is the guest's barrier, less that atom's on the same hop and less the binding. An element's reference is its crystal, relaxed in each functional: body-centred cubic V; hexagonal close-packed Ti. A rate is (kT/h) exp(−barrier/kT), with that prefactor assumed, for a guest that is already at the start. It ignores the hop back, and so is no rate of diffusion. Neighbours lie within 0.45 Å of the sum of the two covalent radii. Charges and volumes are Bader's, and are null where the program warned of unstable basins at or beside the guest, and for Be, whose charges proved erratic. Moments are Hirshfeld's, and in a host that is otherwise no magnet a small one on the cell alone may be an artefact. atoms_near lists those within 3.6 Å of the guest, by their x, y and z from it in Å. band is at the one k-point, and gives each image's distance of the guest from its start in Å, and its energy in eV. Of the other bands, an unfinished one was usually stopped as too high, so its top is no saddle, and one to no well ends under 0.05 eV below its top. band's_warnings are the program's own codes. estimated_change_at_a_relaxed_volume_eV comes from the pressures and the bulk modulus, and isn't included in any value.", "lab_check": "This sort of host hasn't been checked. In metallic glasses, changes between guests in the main method's mean activation over the host's own atom missed those in measured activation energies of diffusion by 105% of their size.", "known_errors": "Sites differ, and one guest's barriers in one host scatter by a median 60% of their mean. A missed path leaves a barrier too high. Twice as many bowed paths from another seed moved 48 barriers by a mean of 0.000 eV (0.0% of their mean size). Going from the one k-point to the mesh moved 1309 barriers of voids and vacancies by a mean of 0.05 eV (5% of their mean size), and a 3×3×3 mesh then moved 16 voids' barriers by a mean of 0.02 eV (1% of their mean size). VASP's r²SCAN, on the same structures, differed from 23 barriers by a mean of 0.005 eV (0.5% of their mean size). The test of a top's order left 13 voids' barriers unchanged, 12 of them in metallic glasses. Three more, in trial cells of nitrides, gave no comparison, as the repeat found a lower start. No larger cell was tried.", "the_host": {"cells": "3 periodic cells with no surface, chosen from four or five for a low energy and no strong Bragg peak, though so small a cell can be partly ordered or demixed. Learned potentials quenched them from the melt (NEP89, under 1 GPa, at about 100 and 400 K/ps; PET-MAD-S 1.6 at about 200 K/ps), with springs to keep hot anions from pairing. The learned PET-MAD-S 1.6 annealed each briefly and kept whichever of 560 or more local disturbances, swaps of unlike atoms among them, lowered it, and r²SCAN relaxed it to about zero stress. Such a glass can still settle further, and a deposited film can be more porous, less pure or crystalline.", "atoms_in_a_cell": {"N": 60, "Si": 10, "Ti": 50}, "in_r²SCAN_without_spin": {"density_g_cm3": 4.37, "one_cell's_rough_bulk_modulus_GPa": 180, "states_at_the_Fermi_level_per_eV_and_atom": 0.34, "mean_Bader_charges_e": {"N": -1.82, "Si": 1.97, "Ti": 1.79}}}, "over_the_hops": {"on_Ti_sites": {"substitution_energy_eV": {"count": 4, "mean": {"r²SCAN": 1.06, "PBEsol": 1.23, "RPBE": 1.12}, "r²SCAN's_range": [0.87, 1.33], "r²SCAN's_standard_error": 0.1, "methods'_agreement_beyond_0.05_eV": {"on_each_member's_sign": {"agree": 4, "disagree": 0}, "on_each_pair's_order": {"agree": 5, "disagree": 0, "too_close_to_tell": 1}}}, "binding_to_the_vacancy_eV": {"count": 4, "mean": {"PBEsol": 0.1, "RPBE": 0.06}, "r²SCAN's_standard_error": 0.08, "methods'_agreement_beyond_0.05_eV": {"on_each_member's_sign": {"agree": 3, "disagree": 0, "too_close_to_tell": 1}, "on_each_pair's_order": {"agree": 4, "disagree": 0, "too_close_to_tell": 2}}}, "barrier_eV": {"count": 4, "mean": {"r²SCAN": 1.08, "PBEsol": 1.32, "RPBE": 1.09}, "r²SCAN's_range": [0.79], "r²SCAN's_standard_error": 0.15, "methods'_agreement_beyond_0.05_eV": {"on_each_member's_sign": {"agree": 4, "disagree": 0}, "on_each_pair's_order": {"agree": 5, "disagree": 1}}}, "activation_over_the_host's_own_atom_eV": {"count": 4, "mean": {"r²SCAN": 0.06, "RPBE": 0.09}, "r²SCAN's_range": [-0.22, 0.23], "r²SCAN's_standard_error": 0.1, "methods'_agreement_beyond_0.05_eV": {"on_each_member's_sign": {"agree": 4, "disagree": 0}, "on_each_pair's_order": {"agree": 4, "disagree": 1, "too_close_to_tell": 1}}}}}, "hops": [{"hop": 1, "cell": 1, "between_sites_of": "Ti", "barrier_eV": {"r²SCAN": 1.08, "PBEsol": 1.18, "RPBE": 0.98}, "end_over_start_eV": {"r²SCAN": -1.57, "PBEsol": -1.83, "RPBE": -1.69}, "substitution_energy_eV": {"r²SCAN": 1.02, "PBEsol": 1.33, "RPBE": 1.15}, "binding_to_the_vacancy_eV": {"r²SCAN": -0.1, "PBEsol": -0.07, "RPBE": -0.09}, "activation_over_the_host's_own_atom_eV": {"r²SCAN": -0.22, "PBEsol": -0.16, "RPBE": -0.18}, "barrier_of_the_host's_own_atom_eV": {"r²SCAN": 1.4, "PBEsol": 1.41, "RPBE": 1.25}, "vacancy's_formation_energy_with_no_guest_eV": {"r²SCAN": 3.11, "PBEsol": 3.57, "RPBE": 2.77}, "log10_of_the_hop's_rate_per_s": {"100 °C": {"r²SCAN": -1.7, "PBEsol": -3.1, "RPBE": -0.4, "spread": 2.7}, "400 °C": {"r²SCAN": 5.1, "PBEsol": 4.3, "RPBE": 5.8, "spread": 1.5}}, "in_r²SCAN": {"with_no_vacancy": {"distance_from_the_site_Å": 0.1, "neighbours": {"N": {"count": 5, "shortest_Å": 1.94, "mean_Å": 2.11}, "Si": {"count": 2, "shortest_Å": 2.82, "mean_Å": 2.94}, "Ti": {"count": 8, "shortest_Å": 2.75, "mean_Å": 3.07}}, "charge_e": 1.54, "volume_Å³": 9.2, "moment_μB": 1.5, "cell's_moment_μB": 1.4, "moment's_size_in_each_method_μB": {"r²SCAN": 1.5, "PBEsol": 0.9, "RPBE": 1.2}}, "at_the_start": {"neighbours": {"N": {"count": 4, "shortest_Å": 1.95, "mean_Å": 2.0}, "Si": {"count": 1, "shortest_Å": 2.95, "mean_Å": 2.95}, "Ti": {"count": 8, "shortest_Å": 2.9, "mean_Å": 3.11}}, "charge_e": 1.6, "volume_Å³": 9.3, "moment_μB": 1.5, "cell's_moment_μB": 1.3, "moment's_size_in_each_method_μB": {"r²SCAN": 1.5, "PBEsol": 1.1, "RPBE": 1.4}, "atoms_near": "N -0.98 0.22 -1.67; N -1.21 -1.22 0.94; N 1.78 -0.83 0.15; N 0.28 1.61 1.36; N 1.52 1.90 -1.16; Ti 2.52 0.25 -1.40; Si 1.45 2.53 0.46; Ti -1.11 0.01 2.79; Ti -0.07 1.86 -2.36; Ti 1.46 -2.50 -0.89; Ti -2.95 -0.67 0.22; Si -1.23 2.53 1.45; Ti -1.19 -2.93 -0.19; Ti -0.33 -1.17 -2.97; N 1.63 -1.18 -2.50; N -1.56 2.81 -0.19; N -2.51 1.36 1.76; Ti 3.25 -0.33 1.26"}, "at_the_top": {"neighbours": {"N": {"count": 3, "shortest_Å": 1.89, "mean_Å": 1.97}, "Ti": {"count": 7, "shortest_Å": 2.69, "mean_Å": 3.07}}, "charge_e": 1.44, "volume_Å³": 11.3, "moment_μB": 1.9, "cell's_moment_μB": 1.8, "moment's_size_in_each_method_μB": {"r²SCAN": 1.9, "PBEsol": 1.6, "RPBE": 1.8}}, "moving_most_across_the_top": "the guest", "at_the_end": {"neighbours": {"N": {"count": 4, "shortest_Å": 1.98, "mean_Å": 2.02}, "Si": {"count": 1, "shortest_Å": 2.46, "mean_Å": 2.46}, "Ti": {"count": 8, "shortest_Å": 2.76, "mean_Å": 2.93}}, "charge_e": 1.32, "volume_Å³": 9.6, "moment_μB": 0.0, "cell's_moment_μB": 0.7}, "jump_Å": 2.52, "neighbours_left_behind": 7, "other_atoms_that_moved_over_1_Å": [], "band": [[0.0, 0.0], [0.4, 0.46], [1.1, 1.12], [1.8, 0.02], [2.3, -1.02], [2.5, -1.37], [2.5, -1.45]], "band's_warnings": ["neb_electronic_states"], "moved_with_spin": true, "rise_in_the_cell's_pressure_from_start_to_top_GPa": 0.65, "estimated_change_at_a_relaxed_volume_eV": {"barrier": 0.0}}}, {"hop": 2, "cell": 1, "between_sites_of": "Ti", "barrier_eV": {"r²SCAN": 1.48, "PBEsol": 1.81, "RPBE": 1.47}, "end_over_start_eV": {"PBEsol": -1.44, "RPBE": -1.25}, "substitution_energy_eV": {"r²SCAN": 0.87, "PBEsol": 0.82, "RPBE": 0.81}, "binding_to_the_vacancy_eV": {"PBEsol": 0.26, "RPBE": 0.21}, "activation_over_the_host's_own_atom_eV": {"r²SCAN": 0.13, "PBEsol": 0.4, "RPBE": 0.24}, "barrier_of_the_host's_own_atom_eV": {"r²SCAN": 1.17, "PBEsol": 1.16, "RPBE": 1.02}, "log10_of_the_hop's_rate_per_s": {"100 °C": {"r²SCAN": -7.1, "PBEsol": -11.6, "RPBE": -6.9, "spread": 4.7}, "400 °C": {"r²SCAN": 2.0, "PBEsol": -0.4, "RPBE": 2.2, "spread": 2.6}}, "in_r²SCAN": {"with_no_vacancy": {"distance_from_the_site_Å": 0.1, "neighbours": {"N": {"count": 5, "shortest_Å": 1.88, "mean_Å": 2.05}, "Si": {"count": 1, "shortest_Å": 2.84, "mean_Å": 2.84}, "Ti": {"count": 9, "shortest_Å": 2.46, "mean_Å": 3.04}}, "charge_e": 1.55, "volume_Å³": 8.6, "moment_μB": 0.8, "cell's_moment_μB": 0.5, "moment's_size_in_each_method_μB": {"r²SCAN": 0.8, "PBEsol": 0.0, "RPBE": 0.1}}, "at_the_start": {"neighbours": {"N": {"count": 4, "shortest_Å": 1.77, "mean_Å": 1.84}, "Si": {"count": 1, "shortest_Å": 2.99, "mean_Å": 2.99}, "Ti": {"count": 7, "shortest_Å": 2.6, "mean_Å": 3.0}}, "charge_e": 1.71, "volume_Å³": 8.3, "moment_μB": 0.0, "cell's_moment_μB": 0.5, "atoms_near": "N 0.07 0.90 -1.53; N -1.24 0.92 0.92; N 0.15 -1.88 -0.08; N 1.65 0.49 0.85; Ti 1.68 -1.50 1.30; Ti -0.94 2.50 -0.69; Ti -1.49 -2.18 -1.14; N 0.09 -1.47 2.51; Ti -1.54 -0.42 2.51; Si 2.95 0.35 -0.35; Ti -1.63 0.36 -2.61; Ti -0.39 2.38 2.09; N 0.70 3.11 0.52; N -2.65 1.66 -1.36; N -0.85 -1.55 -2.99; Ti -3.23 1.23 0.55"}, "at_the_top": {"neighbours": {"N": {"count": 3, "shortest_Å": 1.81, "mean_Å": 1.92}, "Si": {"count": 1, "shortest_Å": 2.38, "mean_Å": 2.38}, "Ti": {"count": 7, "shortest_Å": 2.57, "mean_Å": 3.16}}, "charge_e": 1.5, "volume_Å³": 10.1, "moment_μB": 1.3, "cell's_moment_μB": 2.4, "moment's_size_in_each_method_μB": {"r²SCAN": 1.3, "PBEsol": 0.9, "RPBE": 1.1}, "atoms_near": "N -0.77 1.38 -0.88; N -0.62 -1.63 0.68; N 1.02 0.78 1.66; Si 2.30 0.27 0.52; Ti 0.82 -1.23 2.10; N -1.53 -1.17 -2.13; N -2.02 1.23 1.74; Ti -2.26 -1.93 -0.31; Ti -2.42 0.67 -1.86; Ti 0.04 1.91 -2.51; N 1.34 0.06 -2.90; Ti -1.75 2.68 0.20; N 1.17 -2.80 -1.41; Ti 0.16 -3.50 0.30; Ti 3.05 0.33 -1.82; N -0.70 -1.23 3.30"}, "moving_most_across_the_top": "the guest", "at_the_end": {"neighbours": {"N": {"count": 5, "shortest_Å": 2.02, "mean_Å": 2.11}, "Si": {"count": 1, "shortest_Å": 2.52, "mean_Å": 2.52}, "Ti": {"count": 10, "shortest_Å": 2.77, "mean_Å": 2.98}}, "charge_e": 1.37, "volume_Å³": 9.0, "moment_μB": 1.1, "cell's_moment_μB": 2.5, "moment's_size_in_each_method_μB": {"r²SCAN": 1.1, "PBEsol": 0.0, "RPBE": 0.3}}, "jump_Å": 2.24, "neighbours_left_behind": 6, "other_atoms_that_moved_over_1_Å": [], "band": [[0.0, 0.0], [0.1, 0.1], [0.5, 0.74], [1.1, 1.54], [1.8, 0.7], [2.3, -0.67], [2.3, -1.03], [2.3, -1.19], [2.3, -1.3], [2.2, -1.46]], "moved_with_spin": true, "rise_in_the_cell's_pressure_from_start_to_top_GPa": 0.26, "estimated_change_at_a_relaxed_volume_eV": {"barrier": 0.0}}}, {"hop": 3, "cell": 2, "between_sites_of": "Ti", "barrier_eV": {"r²SCAN": 0.99, "PBEsol": 1.34, "RPBE": 1.13}, "end_over_start_eV": {"r²SCAN": -0.42, "PBEsol": -0.23, "RPBE": -0.2}, "substitution_energy_eV": {"r²SCAN": 1.33, "PBEsol": 1.5, "RPBE": 1.4}, "binding_to_the_vacancy_eV": {"r²SCAN": 0.0, "PBEsol": 0.26, "RPBE": 0.23}, "activation_over_the_host's_own_atom_eV": {"r²SCAN": 0.12, "PBEsol": 0.19, "RPBE": 0.08}, "barrier_of_the_host's_own_atom_eV": {"r²SCAN": 0.87, "PBEsol": 0.89, "RPBE": 0.82}, "vacancy's_formation_energy_with_no_guest_eV": {"r²SCAN": 3.94, "PBEsol": 4.28, "RPBE": 3.41}, "log10_of_the_hop's_rate_per_s": {"100 °C": {"r²SCAN": -0.4, "PBEsol": -5.2, "RPBE": -2.3, "spread": 4.8}, "400 °C": {"r²SCAN": 5.8, "PBEsol": 3.1, "RPBE": 4.7, "spread": 2.7}}, "in_r²SCAN": {"with_no_vacancy": {"distance_from_the_site_Å": 0.1, "neighbours": {"N": {"count": 6, "shortest_Å": 2.01, "mean_Å": 2.16}, "Ti": {"count": 9, "shortest_Å": 2.63, "mean_Å": 3.05}}, "charge_e": 1.61, "volume_Å³": 8.8, "moment_μB": 1.5, "cell's_moment_μB": 1.1, "moment's_size_in_each_method_μB": {"r²SCAN": 1.5, "PBEsol": 0.7, "RPBE": 1.1}}, "at_the_start": {"neighbours": {"N": {"count": 5, "shortest_Å": 1.7, "mean_Å": 2.0}, "Ti": {"count": 7, "shortest_Å": 2.68, "mean_Å": 2.99}}, "charge_e": 1.8, "volume_Å³": 8.2, "moment_μB": 0.3, "cell's_moment_μB": 1.2, "moment's_size_in_each_method_μB": {"r²SCAN": 0.3, "PBEsol": 0.0, "RPBE": 0.0}}, "at_the_top": {"neighbours": {"N": {"count": 5, "shortest_Å": 1.86, "mean_Å": 2.19}, "Ti": {"count": 8, "shortest_Å": 2.93, "mean_Å": 3.14}}, "charge_e": 1.66, "volume_Å³": 10.2, "moment_μB": 1.6, "cell's_moment_μB": 1.4, "moment's_size_in_each_method_μB": {"r²SCAN": 1.6, "PBEsol": 1.1, "RPBE": 1.4}, "atoms_near": "N 0.87 -0.06 1.64; N -1.86 0.04 -0.60; N 0.80 -0.62 -1.70; N -0.71 1.99 1.30; N -0.60 -2.58 0.31; N 1.96 2.11 0.10; Ti -0.82 -0.51 -2.77; Ti -2.28 -1.82 -0.52; Ti 2.55 0.69 1.41; Ti -0.53 0.75 2.88; Ti -2.62 1.59 1.06; Ti 0.42 3.25 0.34; N 3.29 -0.26 -0.24; Ti 2.74 1.25 -1.44; Ti 0.23 -3.02 -1.43"}, "moving_most_across_the_top": "the guest", "at_the_end": {"neighbours": {"N": {"count": 6, "shortest_Å": 1.82, "mean_Å": 2.13}, "Ti": {"count": 6, "mean_Å": 3.06}}, "charge_e": 1.77, "volume_Å³": 8.4, "moment_μB": 1.2, "cell's_moment_μB": 1.7, "moment's_size_in_each_method_μB": {"r²SCAN": 1.2, "PBEsol": 0.6, "RPBE": 0.9}}, "jump_Å": 2.51, "neighbours_left_behind": 8, "other_atoms_that_moved_over_1_Å": ["N 1.1"], "band": [[0.0, 0.0], [0.2, 0.32], [0.7, 0.96], [1.3, 0.33], [1.5, 0.09], [1.6, 0.2], [1.8, 0.63], [2.3, -0.05], [2.5, -0.42]], "moved_with_spin": true, "rise_in_the_cell's_pressure_from_start_to_top_GPa": 0.1, "estimated_change_at_a_relaxed_volume_eV": {"barrier": 0.0}}}, {"hop": 4, "cell": 3, "between_sites_of": "Ti", "doubts": ["Some of these results are doubtful; see the notes after them."], "barrier_eV": {"r²SCAN": 0.79, "PBEsol": 0.93, "RPBE": 0.77}, "end_over_start_eV": {"r²SCAN": -1.2, "PBEsol": -1.47, "RPBE": -1.37}, "substitution_energy_eV": {"r²SCAN": 1.04, "PBEsol": 1.28, "RPBE": 1.11}, "binding_to_the_vacancy_eV": {"PBEsol": -0.06, "RPBE": -0.12}, "activation_over_the_host's_own_atom_eV": {"r²SCAN": 0.23, "PBEsol": 0.3, "RPBE": 0.22}, "barrier_of_the_host's_own_atom_eV": {"r²SCAN": 0.74, "PBEsol": 0.69, "RPBE": 0.67}, "vacancy's_formation_energy_with_no_guest_eV": {"r²SCAN": 3.92, "PBEsol": 4.15, "RPBE": 3.42}, "log10_of_the_hop's_rate_per_s": {"100 °C": {"r²SCAN": 2.3, "PBEsol": 0.3, "RPBE": 2.5, "spread": 2.2}, "400 °C": {"r²SCAN": 7.3, "PBEsol": 6.2, "RPBE": 7.4, "spread": 1.2}}, "in_r²SCAN": {"with_no_vacancy": {"distance_from_the_site_Å": 0.3, "neighbours": {"N": {"count": 3, "shortest_Å": 2.07, "mean_Å": 2.19}, "Si": {"count": 3, "shortest_Å": 2.62, "mean_Å": 2.77}, "Ti": {"count": 7, "shortest_Å": 2.85, "mean_Å": 3.14}}, "charge_e": 1.14, "volume_Å³": 12.1, "moment_μB": 1.7, "cell's_moment_μB": 1.0, "moment's_size_in_each_method_μB": {"r²SCAN": 1.7, "PBEsol": 0.4, "RPBE": 1.2}}, "at_the_start": {"neighbours": {"N": {"count": 4, "shortest_Å": 1.89, "mean_Å": 2.21}, "Si": {"count": 2, "shortest_Å": 2.65, "mean_Å": 2.82}, "Ti": {"count": 7, "shortest_Å": 2.93, "mean_Å": 3.15}}, "charge_e": 1.41, "volume_Å³": 11.4, "moment_μB": 1.4, "cell's_moment_μB": 0.8, "moment's_size_in_each_method_μB": {"r²SCAN": 1.4, "PBEsol": 0.4, "RPBE": 1.0}, "atoms_near": "N -0.08 -1.77 0.67; N 2.09 -0.36 -0.47; N 0.76 1.63 1.34; N -2.41 -0.61 -0.48; Si -1.15 2.09 -1.16; Ti 1.92 -2.00 0.93; Ti 2.63 1.02 0.98; Si -0.24 0.22 -2.98; Ti 2.06 1.11 -2.02; Ti 1.79 -1.69 -2.04; Ti 0.88 3.09 0.01; Si -0.21 -3.27 -0.14; Ti -1.04 2.34 2.08; N -1.12 0.74 3.07; Ti -1.92 -1.77 -2.14"}, "at_the_top": {"neighbours": {"N": {"count": 4, "shortest_Å": 1.82, "mean_Å": 2.01}, "Si": {"count": 1, "shortest_Å": 2.55, "mean_Å": 2.55}, "Ti": {"count": 3, "shortest_Å": 2.91, "mean_Å": 3.14}}, "charge_e": 1.66, "volume_Å³": 11.2, "moment_μB": 1.5, "cell's_moment_μB": 1.1, "moment's_size_in_each_method_μB": {"r²SCAN": 1.5, "PBEsol": 1.2, "RPBE": 1.4}, "atoms_near": "N 1.12 -1.37 -0.44; N 0.11 1.06 1.66; N -1.73 -0.64 1.00; N -1.31 -0.24 -1.67; Si -2.22 -1.14 -0.55; Ti -1.88 1.15 1.90; N 1.99 2.15 0.18; Ti 0.06 2.86 0.85; Si 0.96 -2.85 -1.33; N -2.06 2.64 0.53; Ti 3.16 -1.51 -0.24"}, "moving_most_across_the_top": "Si, 3.8 Å from the guest", "at_the_end": {"neighbours": {"N": {"count": 4, "shortest_Å": 1.83, "mean_Å": 1.85}, "Si": {"count": 1, "shortest_Å": 3.02, "mean_Å": 3.02}, "Ti": {"count": 5, "shortest_Å": 2.83, "mean_Å": 3.16}}, "charge_e": 1.88, "volume_Å³": 9.1, "moment_μB": 0.0}, "jump_Å": 3.1, "neighbours_left_behind": 11, "other_atoms_that_moved_over_1_Å": [], "band": [[0.0, 0.0], [0.6, 0.23], [1.0, 0.07], [1.5, 0.39], [1.7, 0.39], [1.7, 0.76], [1.8, 0.27], [2.2, 0.5], [2.6, -0.23], [3.1, -1.23], [3.1, -1.29]], "band's_warnings": ["neb_electronic_states"], "moved_with_spin": true, "rise_in_the_cell's_pressure_from_start_to_top_GPa": 0.7, "estimated_change_at_a_relaxed_volume_eV": {"barrier": -0.01}}, "notes_on_the_results": {"doubts": ["The motion across the top is chiefly that of other atoms, so the barrier of the hopping atom's own step may differ.", "For the host's own atom: The motion across the top is chiefly that of other atoms, so the barrier of the hopping atom's own step may differ."]}}], "run_times": ["r²SCAN relaxations and elastic bands in our DFT code, for a hop into a vacancy, 4 runs (119 atoms): 31 to 42 s each on one H200.", "searches for lower electronic states, and single points in r²SCAN, PBEsol and RPBE, in our DFT code, 6 runs (119 to 120 atoms): 40 to 140 s each on one H200.", "a search for paths on the learned potential PET-MAD-S 1.6, 4 runs (119 atoms): 664 to 813 s each on 4 vCPUs (AMD EPYC).", "r²SCAN relaxations and elastic bands in our DFT code, for a hop into a vacancy, 4 runs (119 atoms): 65 to 116 s each on one H100.", "searches for lower electronic states, and single points in r²SCAN, PBEsol and RPBE, in our DFT code, 9 runs (119 to 120 atoms): 31 to 107 s each on one H100.", "r²SCAN relaxations in our DFT code, of a guest on the host's site, 4 runs (120 atoms): 295 to 598 s each on 8 vCPUs (AMD EPYC 9755).", "r²SCAN relaxation of an element's crystal in our DFT code, 2 runs (1 to 2 atoms): 10 to 12 s each on 8 vCPUs (AMD EPYC).", "PBEsol relaxation of an element's crystal in our DFT code, 2 runs (1 to 2 atoms): 8 s each on 8 vCPUs (AMD EPYC).", "RPBE relaxation of an element's crystal in our DFT code, 2 runs (1 to 2 atoms): 8 s each on 8 vCPUs (AMD EPYC)."]}